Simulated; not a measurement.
{"series": "A molecule parts over two of the surface's atoms (the proton's relay: none; the surface: InP(100)-(2×2), ending in P dimers with one H each; the atoms to which its halves are drawn: In and PH)", "what_changes": "the etchant", "about": "These values are gathered from the members' own records, and the series may have further members that aren't given here. A pair of members is compared in the methods that have both. The methods disagree on it if two put it in opposite orders, each by more than any stated margin, and it's otherwise too close to tell if one is within that margin. Signs are counted likewise. A percentage is null where the mean size is within the margin. Agreement between methods doesn't show that they're right.", "quantities": [{"quantity": "the barrier from the lowest earlier minimum on the surface to the saddle, in eV", "methods_and_checks": ["Plane-wave PAW DFT on slabs in the DFT code, with no zero-point terms. A learned potential proposed the structures, r²SCAN+rVV10 converged them, and any other method is a single point on those. This sort of step hasn't been checked against measurements. Where 17 saddles from the same search were set against experiments, mostly for small molecules on silicon and metals, r²SCAN+rVV10's energy from the gas was off by 0.38 eV on average (70% of their mean size), and too low in 16. RPBE has no dispersion term, so can put a state that dispersion binds, as it does a large adsorbed molecule, far too high. The methods' agreement is therefore also counted without it."], "members": [{"member": "HBr", "r²SCAN+rVV10": 0.56, "HSE06-D3(BJ)": 0.64, "rev-vdW-DF2": 0.5, "RPBE": 0.56, "ωB97M-V": 0.68}, {"member": "HCl", "r²SCAN+rVV10": 0.62, "HSE06-D3(BJ)": 0.74, "rev-vdW-DF2": 0.58, "RPBE": 0.65, "ωB97M-V": 0.83}, {"member": "HF", "r²SCAN+rVV10": 0.59, "HSE06-D3(BJ)": 0.73, "rev-vdW-DF2": 0.58, "RPBE": 0.64, "ωB97M-V": 0.72}, {"member": "HI", "note": "Its own record lists a doubt. Its path leads to I (on 1 P) + *PH–H, in a form 1.88 eV above the lowest product found in r²SCAN+rVV10. The barrier to that one wasn't calculated.", "r²SCAN+rVV10": 0.95, "HSE06-D3(BJ)": 1.04, "rev-vdW-DF2": 0.75, "RPBE": 0.79}], "agreement": {"margin": 0.03, "all methods but RPBE": {"on_each_member's_sign": {"agree": 4, "disagree": 0}, "on_each_pair's_order": {"agree": 4, "disagree": 0, "too_close_to_tell": 2}}, "all methods": {"on_each_member's_sign": {"agree": 4, "disagree": 0}, "on_each_pair's_order": {"agree": 4, "disagree": 0, "too_close_to_tell": 2}}, "HSE06-D3(BJ) against r²SCAN+rVV10": {"on_each_member's_sign": {"agree": 4, "disagree": 0}, "on_each_pair's_order": {"agree": 4, "disagree": 0, "too_close_to_tell": 2}, "mean_difference": 0.108, "mean_absolute_difference_as_percent_of_the_mean_size": 15.8, "mean_absolute_difference_in_changes_between_members_as_percent_of_their_mean_size": 17.5}, "rev-vdW-DF2 against r²SCAN+rVV10": {"on_each_member's_sign": {"agree": 4, "disagree": 0}, "on_each_pair's_order": {"agree": 4, "disagree": 0, "too_close_to_tell": 2}, "mean_difference": -0.0775, "mean_absolute_difference_as_percent_of_the_mean_size": 11.4, "mean_absolute_difference_in_changes_between_members_as_percent_of_their_mean_size": 49.2}, "ωB97M-V against r²SCAN+rVV10": {"on_each_member's_sign": {"agree": 3, "disagree": 0}, "on_each_pair's_order": {"agree": 1, "disagree": 0, "too_close_to_tell": 2}, "mean_difference": 0.153, "mean_absolute_difference_as_percent_of_the_mean_size": 26.0, "mean_absolute_difference_in_changes_between_members_as_percent_of_their_mean_size": 150.0}, "RPBE against r²SCAN+rVV10": {"on_each_member's_sign": {"agree": 4, "disagree": 0}, "on_each_pair's_order": {"agree": 4, "disagree": 0, "too_close_to_tell": 2}, "mean_difference": -0.02, "mean_absolute_difference_as_percent_of_the_mean_size": 8.8, "mean_absolute_difference_in_changes_between_members_as_percent_of_their_mean_size": 55.0}}}, {"quantity": "the largest rise on the whole way from the reactants to the products, any desorption included, in eV", "methods_and_checks": ["Plane-wave PAW DFT on slabs in the DFT code, with no zero-point terms. A learned potential proposed the structures, r²SCAN+rVV10 converged them, and any other method is a single point on those. This sort of step hasn't been checked against measurements. Where 17 saddles from the same search were set against experiments, mostly for small molecules on silicon and metals, r²SCAN+rVV10's energy from the gas was off by 0.38 eV on average (70% of their mean size), and too low in 16. RPBE has no dispersion term, so can put a state that dispersion binds, as it does a large adsorbed molecule, far too high. The methods' agreement is therefore also counted without it."], "members": [{"member": "HBr", "r²SCAN+rVV10": 0.56, "HSE06-D3(BJ)": 0.64, "rev-vdW-DF2": 0.5, "RPBE": 0.56, "ωB97M-V": 0.68}, {"member": "HCl", "r²SCAN+rVV10": 0.62, "HSE06-D3(BJ)": 0.74, "rev-vdW-DF2": 0.58, "RPBE": 0.65, "ωB97M-V": 0.83}, {"member": "HF", "r²SCAN+rVV10": 0.59, "HSE06-D3(BJ)": 0.73, "rev-vdW-DF2": 0.58, "RPBE": 0.64, "ωB97M-V": 0.72}, {"member": "HI", "note": "Its own record lists a doubt. Its path leads to I (on 1 P) + *PH–H, in a form 1.88 eV above the lowest product found in r²SCAN+rVV10. The barrier to that one wasn't calculated.", "r²SCAN+rVV10": 0.95, "HSE06-D3(BJ)": 1.04, "rev-vdW-DF2": 0.75, "RPBE": 0.79}], "agreement": {"margin": 0.03, "all methods but RPBE": {"on_each_member's_sign": {"agree": 4, "disagree": 0}, "on_each_pair's_order": {"agree": 4, "disagree": 0, "too_close_to_tell": 2}}, "all methods": {"on_each_member's_sign": {"agree": 4, "disagree": 0}, "on_each_pair's_order": {"agree": 4, "disagree": 0, "too_close_to_tell": 2}}, "HSE06-D3(BJ) against r²SCAN+rVV10": {"on_each_member's_sign": {"agree": 4, "disagree": 0}, "on_each_pair's_order": {"agree": 4, "disagree": 0, "too_close_to_tell": 2}, "mean_difference": 0.108, "mean_absolute_difference_as_percent_of_the_mean_size": 15.8, "mean_absolute_difference_in_changes_between_members_as_percent_of_their_mean_size": 17.5}, "rev-vdW-DF2 against r²SCAN+rVV10": {"on_each_member's_sign": {"agree": 4, "disagree": 0}, "on_each_pair's_order": {"agree": 4, "disagree": 0, "too_close_to_tell": 2}, "mean_difference": -0.0775, "mean_absolute_difference_as_percent_of_the_mean_size": 11.4, "mean_absolute_difference_in_changes_between_members_as_percent_of_their_mean_size": 49.2}, "ωB97M-V against r²SCAN+rVV10": {"on_each_member's_sign": {"agree": 3, "disagree": 0}, "on_each_pair's_order": {"agree": 1, "disagree": 0, "too_close_to_tell": 2}, "mean_difference": 0.153, "mean_absolute_difference_as_percent_of_the_mean_size": 26.0, "mean_absolute_difference_in_changes_between_members_as_percent_of_their_mean_size": 150.0}, "RPBE against r²SCAN+rVV10": {"on_each_member's_sign": {"agree": 4, "disagree": 0}, "on_each_pair's_order": {"agree": 4, "disagree": 0, "too_close_to_tell": 2}, "mean_difference": -0.02, "mean_absolute_difference_as_percent_of_the_mean_size": 8.8, "mean_absolute_difference_in_changes_between_members_as_percent_of_their_mean_size": 55.0}}}, {"quantity": "the saddle's energy from the gas, in eV", "methods_and_checks": ["Plane-wave PAW DFT on slabs in the DFT code, with no zero-point terms. A learned potential proposed the structures, r²SCAN+rVV10 converged them, and any other method is a single point on those. This sort of step hasn't been checked against measurements. Where 17 saddles from the same search were set against experiments, mostly for small molecules on silicon and metals, r²SCAN+rVV10's energy from the gas was off by 0.38 eV on average (70% of their mean size), and too low in 16. RPBE has no dispersion term, so can put a state that dispersion binds, as it does a large adsorbed molecule, far too high. The methods' agreement is therefore also counted without it."], "members": [{"member": "HBr", "r²SCAN+rVV10": 0.08, "HSE06-D3(BJ)": 0.11, "rev-vdW-DF2": 0.08, "RPBE": 0.54}, {"member": "HCl", "r²SCAN+rVV10": 0.22, "HSE06-D3(BJ)": 0.3, "rev-vdW-DF2": 0.22, "RPBE": 0.61, "ωB97M-V": 0.47}, {"member": "HF", "r²SCAN+rVV10": 0.21, "HSE06-D3(BJ)": 0.38, "rev-vdW-DF2": 0.25, "RPBE": 0.49, "ωB97M-V": 0.38}, {"member": "HI", "note": "Its own record lists a doubt. Its path leads to I (on 1 P) + *PH–H, in a form 1.88 eV above the lowest product found in r²SCAN+rVV10. The barrier to that one wasn't calculated.", "r²SCAN+rVV10": 0.6, "HSE06-D3(BJ)": 0.61, "rev-vdW-DF2": 0.44, "RPBE": 0.77}]}, {"quantity": "the adsorption energy, in eV", "methods_and_checks": ["Plane-wave PAW DFT on slabs in the DFT code, with no zero-point terms. A learned potential proposed the structures, r²SCAN+rVV10 converged them, and any other method is a single point on those. This sort of step hasn't been checked against measurements. Where 17 saddles from the same search were set against experiments, mostly for small molecules on silicon and metals, r²SCAN+rVV10's energy from the gas was off by 0.38 eV on average (70% of their mean size), and too low in 16. RPBE has no dispersion term, so can put a state that dispersion binds, as it does a large adsorbed molecule, far too high. The methods' agreement is therefore also counted without it."], "members": [{"member": "HBr", "r²SCAN+rVV10": -0.48, "HSE06-D3(BJ)": -0.53, "rev-vdW-DF2": -0.42, "RPBE": -0.01, "ωB97M-V": -0.33}, {"member": "HCl", "r²SCAN+rVV10": -0.4, "HSE06-D3(BJ)": -0.44, "rev-vdW-DF2": -0.36, "RPBE": -0.04, "ωB97M-V": -0.36}, {"member": "HF", "r²SCAN+rVV10": -0.38, "rev-vdW-DF2": -0.33, "RPBE": -0.15, "ωB97M-V": -0.34}, {"member": "HI", "note": "Its own record lists a doubt.", "HSE06-D3(BJ)": -0.43, "rev-vdW-DF2": -0.31, "RPBE": -0.01}]}, {"quantity": "the reaction energy, in eV", "methods_and_checks": ["Plane-wave PAW DFT on slabs in the DFT code, with no zero-point terms. A learned potential proposed the structures, r²SCAN+rVV10 converged them, and any other method is a single point on those. This sort of step hasn't been checked against measurements. Where 17 saddles from the same search were set against experiments, mostly for small molecules on silicon and metals, r²SCAN+rVV10's energy from the gas was off by 0.38 eV on average (70% of their mean size), and too low in 16. RPBE has no dispersion term, so can put a state that dispersion binds, as it does a large adsorbed molecule, far too high. The methods' agreement is therefore also counted without it."], "members": [{"member": "HBr", "note": "Its path ends as Br (on 2 In) + *PH–H.", "r²SCAN+rVV10": -1.25, "HSE06-D3(BJ)": -1.22, "rev-vdW-DF2": -1.18, "RPBE": -0.88, "ωB97M-V": -1.28}, {"member": "HCl", "note": "Its path ends as Cl (on 2 In) + *PH–H.", "r²SCAN+rVV10": -1.05, "HSE06-D3(BJ)": -0.95, "rev-vdW-DF2": -0.99, "RPBE": -0.74, "ωB97M-V": -1.08}, {"member": "HF", "note": "Its path ends as F (on 2 In) + *PH–H.", "r²SCAN+rVV10": -0.66, "rev-vdW-DF2": -0.52, "RPBE": -0.26, "ωB97M-V": -0.58}, {"member": "HI", "note": "Its own record lists a doubt. Its path ends as I (on 1 P) + *PH–H. It's to the lowest product found, which is at another bond or site than the path. The path's own is +0.54 eV in r²SCAN+rVV10. The lowest product also has In57–P69 and In64–P69 parted, which its energy includes.", "r²SCAN+rVV10": -1.34, "HSE06-D3(BJ)": -1.42, "rev-vdW-DF2": -1.26, "RPBE": -0.9}]}]}